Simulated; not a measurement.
{"formula": "YCo3", "space_group": "R-3m", "property": "band gap", "method": {"name": "HSE06, without phonons or spin–orbit coupling", "program": "dft", "known_error": "In our tests HSE06 closed several narrow gaps, of up to 0.3 eV, and an optical one of 0.75 eV. A zero can also be false where the real crystal has a lower symmetry."}, "notes": ["The remaining notes are on the crystal's structure and ground state.", "r²SCAN puts the magnetic metals Cr, Fe and Co too low in energy beside many of their compounds, so one that has been made can seem unstable, most of all where that element is among its competing phases.", "r²SCAN can give a metal moments that are too large, or that the real one lacks, and can choose the wrong order."], "values": {"band_gap_eV": 0.0}, "structure": {"cell": {"a": 5.036, "c": 24.078}, "sites": [["Y", "3a", 0, 0, 0], ["Y", "6c", 0, 0, 0.142], ["Co", "3b", 0, 0, 0.5], ["Co", "6c", 0, 0, 0.3276], ["Co", "18h", 0.1737, 0.8263, 0.2531]], "relaxed_in": "r²SCAN", "starting_structure": "a measured one from the Crystallography Open Database"}, "ground_state": {"method": "r²SCAN", "program": "dft", "energy_above_hull_meV_per_atom": 42, "band_gap_eV": 0.0, "magnetic_order": "ferromagnetic"}, "notes_on_the_results": {"notes": ["Neither spin has a gap at the Fermi level in HSE06."]}, "run_times": {"this_property": ["HSE06 single point with band energies (12 atoms, 108 k-points, bands at 10 k-points, spin-polarised): 22 min on 16 vCPUs (AMD EPYC).", "HSE06 single point, with its SCF unconverged, 2 runs (12 atoms, 108 k-points, spin-polarised): 85 s to 2.4 min each on 16 vCPUs (AMD EPYC).", "Together these used 6.9 vCPU-hours."]}}